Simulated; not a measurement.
{"formula": "La2YCu6", "space_group": "P6/mmm", "property": "electric field gradients and quadrupole couplings", "method": {"name": "r²SCAN", "program": "dft", "known_error": "In our tests on 74 crystals, 83 quadrupole couplings of various elements lay typically 10% from the measured ones, and within 25% four times in five, though small ones can be far off."}, "notes": ["The gradients are for atoms at rest. Vzz is the tensor's principal value of largest size. A coupling is the size of eQVzz/h, for the isotope's tabulated quadrupole moment Q (Stone, IAEA, INDC(NDS)-0833, 2021)."], "caution": "Some of these results are doubtful; see the notes after them.", "structure": {"cell": {"a": 7.4, "c": 3.751}, "sites": [["La", "2c", "1/3", "2/3", 0], ["Y", "1a", 0, 0, 0], ["Cu", "6k", 0.3294, 0, 0.5]], "relaxed_in": "r²SCAN", "starting_structure": "a calculated one from the Alexandria database"}, "values": {"sites": {"La": {"Vzz_1e21_V_per_m2": 2.02, "asymmetry": 0.0, "isotope": "139La", "quadrupole_coupling_size_MHz": 10.0, "highest_NQR_line_MHz": 2.15}, "Y": {"Vzz_1e21_V_per_m2": -2.04, "asymmetry": 0.0}, "Cu": {"Vzz_1e21_V_per_m2": 5.84, "asymmetry": 0.32, "Vzz_axis": "along c", "isotope": "63Cu", "quadrupole_coupling_size_MHz": 31.1, "highest_NQR_line_MHz": 15.8}}}, "ground_state": {"method": "r²SCAN", "program": "dft", "energy_above_hull_meV_per_atom": 15, "magnetic_order": "none"}, "notes_on_the_results": {"notes": ["By Löwdin's projections, Cu's d orbitals hold 9.73 electrons, and dxy + dx²−y² − (dxz + dyz)/2 − dz² is −0.01, with z along the axis of Vzz. These counts move charge from anions to cations, so they compare only between sites with like neighbours, and to about 0.03 electron. A positive imbalance makes Vzz more positive, but uneven p orbitals, which aren't counted, often outweigh it.", "At La and Y, a coarser mesh of k-points may change the gradient by up to a quarter, or by 0.04 × 10²¹ V/m² where it is small."]}, "run_times": {"this_property": ["r²SCAN single point with electric field gradients (9 atoms, 2,662 k-points): 16 s on 16 vCPUs (AMD EPYC).", "r²SCAN single point with electric field gradients (9 atoms, 1,377 k-points): 32 s on 4 vCPUs (AMD EPYC).", "r²SCAN single point (9 atoms, 637 k-points): 21 s on 4 vCPUs (AMD EPYC).", "Together these used 7.8 vCPU-minutes."]}}